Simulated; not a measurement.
{"material": "amorphous As₄₅Se₃₈S₁₇", "nominal_atomic_percent": {"As": 45.0, "S": 17.0, "Se": 38.0}, "how_its_cells_were_made": "A learned potential (a NEP) cooled 6 melts of about 100 atoms (starting temperature 1200 K) at 0.7 K/ps, under 0.3 GPa, and another, PET-MAD, annealed them. VASP, in r²SCAN+rVV10 without spin, then relaxed each glass's atoms and volume at 0 K. The melts were cooled under a load, which was chosen to bring six trial glasses near their measured densities. So fast a quench leaves more disorder than a real glass has, and the composition may really crystallise or unmix.", "cell": "Number 6 of 6. One cell's values scatter about the glass's.", "atoms_in_the_cell": {"As": 46, "S": 17, "Se": 39}, "structure": {"method": "A learned potential's quench, last relaxed in r²SCAN+rVV10 by our DFT code.", "cubic_cell_side_angstrom": 14.143, "positions_angstrom": {"As": [[2.92, 13.35, 4.09], [5.19, 2.19, 0.13], [9.42, 11.34, 12.24], [10.2, 5.33, 13.28], [4.84, 0.64, 11.11], [5.78, 6.98, 13.1], [6.65, 13.14, 3.58], [13.1, 0.75, 9.59], [10.47, 9.25, 1.86], [11.98, 5.76, 8.37], [6.02, 1.74, 8.15], [3.15, 9.81, 8.47], [9.08, 2.58, 5.78], [8.07, 6.54, 3.95], [6.73, 2.26, 11.54], [6.67, 7.18, 1.98], [9.83, 11.61, 2.37], [13.51, 6.89, 2.58], [12.72, 9.51, 9.07], [11.25, 6.73, 10.55], [13.45, 2.9, 6.89], [2.88, 5.62, 11.1], [12.71, 12.66, 12.34], [1.11, 0.46, 13.67], [4.43, 7.8, 4.32], [0.18, 2.9, 9.26], [0.4, 7.94, 11.54], [4.33, 2.58, 4.99], [12.51, 8.19, 5.84], [11.49, 11.22, 4.21], [2.23, 1.63, 8.66], [12.46, 3.63, 1.46], [3.9, 10.24, 6.13], [10.17, 12.17, 8.97], [4.19, 11.94, 9.38], [7.97, 9.79, 13.62], [2.63, 3.02, 1.89], [4.55, 6.42, 7.87], [8.81, 1.6, 2.44], [10.01, 4.19, 8.73], [11.78, 0.52, 2.91], [10.24, 1.77, 11.56], [7.1, 10.42, 7.96], [2.19, 7.8, 0.39], [11.51, 0.48, 13.31], [4.62, 10.03, 12.7]], "S": [[0.11, 8.35, 13.76], [6.92, 3.28, 9.54], [2.66, 5.54, 8.87], [5.19, 3.44, 6.9], [12.5, 9.92, 2.6], [4.9, 8.45, 8.86], [6.34, 11.4, 9.91], [2.67, 7.89, 11.44], [0.17, 4.91, 1.78], [0.79, 1.49, 5.86], [14.07, 12.72, 0.03], [4.6, 0.21, 13.31], [9.76, 0.2, 3.95], [3.3, 3.45, 13.9], [6.27, 11.3, 13.62], [10.89, 7.36, 7.21], [4.41, 1.6, 2.17]], "Se": [[11.85, 1.22, 7.47], [7.29, 0.04, 1.44], [8.26, 0.4, 11.45], [12.08, 2.8, 3.71], [3.26, 9.95, 0.57], [13.5, 6.2, 4.92], [9.01, 5.87, 10.16], [7.8, 11.01, 3.44], [5.72, 11.79, 6.52], [3.29, 11.74, 11.64], [2.05, 11.7, 5.62], [10.81, 5.4, 1.49], [7.46, 2.9, 4.0], [9.91, 8.1, 3.97], [0.24, 10.18, 10.69], [12.44, 11.73, 8.17], [9.42, 3.05, 13.45], [12.19, 4.95, 11.94], [9.61, 10.13, 10.16], [7.16, 5.51, 0.32], [1.88, 3.1, 4.84], [7.43, 8.26, 11.86], [12.9, 13.18, 4.44], [8.63, 4.7, 6.84], [13.45, 1.69, 12.56], [7.95, 0.86, 7.06], [11.49, 10.76, 13.26], [0.13, 8.59, 7.46], [4.62, 12.03, 2.96], [6.62, 7.85, 5.43], [0.99, 13.7, 9.02], [0.85, 1.32, 1.76], [5.31, 5.49, 11.28], [3.04, 6.77, 6.02], [4.16, 0.36, 5.83], [4.85, 5.9, 2.87], [9.02, 11.63, 6.97], [1.54, 7.98, 2.72], [3.03, 2.22, 10.88]]}}, "density": {"method": "The volume that VASP's r²SCAN+rVV10 gave after the learned potential's quench.", "known_error": "It was about 4% under the measured density in 32 chalcogenide glasses and films.", "g_per_cm3": 4.15}, "thermal_conductivity": {"method": "Calculated by the harmonic theory of Allen and Feldman, in r²SCAN+rVV10 without spin, by our plane-wave PAW DFT code. That relaxed the cell's atoms again at its volume, to 0.003 eV/Å, and found its force constants by perturbation theory, at 300 eV and Γ. They were interpolated to 4×4×4 wavevectors, with the long-ranged forces of the Born charges. A mode's diffusivity sums its couplings to the others by the heat flux, and we gave that sum's delta function a Gaussian's standard deviation of 0.42 meV, which is four spacings of the lower half of the modes. The modes have Bose–Einstein statistics, and the structure is frozen at every temperature. Anharmonicity, the long free paths of sound waves, any electrons' heat and a film's interfaces are left out.", "known_error": "It usually reads low, and it failed its check on changes. For about 35 chalcogenide glasses and films at room temperature, it gave a median of about 0.75 of the measured value, and 0.6 to 1.15 for eight in ten. Most bulk selenides read about 0.7, as did Ge₂Sb₂Te₅, the best-measured film, while one laboratory's films and two Te-rich glasses mostly read high. It followed the changes among bulk Ge–Ga–Se glasses, but among like tellurides it did worse than assuming none. Other temperatures are unchecked, and many such glasses soften or crystallise below 600 K.", "at_300_k_w_per_m_k": 0.158, "along_x_y_and_z_at_300_k_w_per_m_k": [0.163, 0.118, 0.193], "by_temperature_w_per_m_k": {"100 K": 0.139, "150 K": 0.149, "200 K": 0.154, "250 K": 0.157, "300 K": 0.158, "400 K": 0.16, "500 K": 0.16, "600 K": 0.161}}, "dielectric_response": {"method": "Perturbation theory in r²SCAN+rVV10 by our DFT code, on one shifted k-point, with the ions' part from the harmonic modes at Γ. One soft mode can dominate that part in a cell.", "known_error": "These weren't checked against measurements, and defect levels in a quenched cell's gap can inflate them. In 99 chalcogenide cells the electronic constant was a median 6% above that of a method in VASP, and the static one 9%.", "electronic_dielectric_constant": 7.91, "static_dielectric_constant": 10.3, "mean_born_charges_e": {"As": 1.54, "S": -1.52, "Se": -1.16}}, "run_times": ["r²SCAN+rVV10 relaxation, perturbation theory with a field and Allen–Feldman sums in our DFT code (102 atoms): 896 s on 16 vCPUs (AMD EPYC)."]}